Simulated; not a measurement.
{"formula": "Sr3YRhO6", "space_group": "R-3c", "property": "phonon spectrum", "method": {"name": "harmonic phonons by finite displacements in r²SCAN", "program": "The DFT code for the forces and phonopy 4.13 for the interpolation, with our own scripts for the force constants and sums", "known_error": "In our tests of r²SCAN on insulators without moments, the highest optical frequency at Γ, without any longitudinal shift, was typically 1.3% from the measured one (91 crystals) and the entropy at 298 K 1.2% (62), with nine in ten within about 6 and 4%, but one soft polar mode was 30% too low."}, "notes": ["The force constants are from frozen waves at 4 distinct wavevectors, on a superlattice that is at least 13 Å across.", "The LO–TO splitting is from Born charges and ε∞ found by perturbation theory with r²SCAN.", "The optical frequencies at Γ are without the shift of the longitudinal modes.", "The sums over the modes are given whether or not the crystal survives to each temperature, and leave out anharmonicity and thermal expansion.", "An instability between the calculated wavevectors could be missed, as could a weak one to a uniform strain.", "The Debye temperature is that of a Debye spectrum with the same mean frequency, and can lie far from the usual one, which rests on the sound waves.", "The dispersion's lines are in the reciprocal axes of the conventional cell, and run from Γ up to the wave that doubles the primitive cell. A point with * is interpolated, which is least sure for the lowest branches, and can make a real mode imaginary. At ζ = 0 the longitudinal modes have their shift for that direction.", "Wavevectors q are in the reciprocal axes of the conventional cell.", "The remaining notes are on the crystal's structure and ground state.", "In our tests on compounds of Rh, Ir, Pd, Pt or Au with oxygen or a halogen, the gap in r²SCAN was typically 30 to 50% narrower than HSE06's, which may itself be too wide."], "values": {"has_imaginary_modes": false, "highest_frequency_cm-1": 600, "optical_frequencies_at_gamma_cm-1": [108, 108, 117, 118, 121, 124, 124, 125, 125, 138, 146, 146, 150, 156, 156, 166, 166, 169, 175, 175, 200, 208, 208, 210, 210, 218, 223, 232, 244, 260, 264, 264, 287, 308, 308, 322, 322, 345, 345, 372, 372, 374, 374, 380, 380, 400, 403, 411, 411, 456, 481, 481, 484, 484, 516, 516, 524, 524, 530, 536, 536, 550, 578], "highest_longitudinal_frequency_at_gamma_cm-1": 600, "frequencies_at_zone_boundary_cm-1": {"q = (1/2, 0, 1/2)": [71, 71, 81, 81, 118, 118, 123, 123, 131, 131, 135, 135, 136, 136, 145, 145, 154, 154, 160, 160, 180, 180, 188, 188, 198, 198, 199, 199, 207, 207, 264, 264, 269, 269, 276, 276, 302, 302, 333, 333, 344, 344, 374, 374, 378, 378, 385, 385, 397, 397, 420, 420, 479, 479, 494, 494, 503, 503, 511, 511, 527, 527, 568, 568, 574, 574], "q = (0, 1/2, 1)": [85, 98, 99, 105, 107, 109, 112, 116, 123, 127, 132, 134, 137, 144, 148, 156, 158, 160, 165, 171, 171, 175, 176, 183, 190, 195, 200, 214, 216, 222, 229, 243, 262, 269, 270, 286, 293, 311, 321, 342, 345, 349, 357, 372, 374, 378, 388, 395, 400, 402, 409, 441, 479, 481, 487, 497, 498, 505, 510, 519, 540, 543, 548, 551, 580, 586], "q = (0, 0, 3/2)": [113, 113, 113, 113, 113, 113, 125, 125, 125, 125, 137, 137, 137, 137, 138, 138, 163, 163, 171, 171, 171, 171, 171, 171, 188, 188, 194, 194, 194, 194, 266, 266, 266, 266, 266, 266, 295, 295, 343, 343, 343, 343, 370, 370, 370, 370, 396, 396, 396, 396, 409, 409, 490, 490, 496, 496, 496, 496, 525, 525, 556, 556, 556, 556, 565, 565]}, "dispersion_cm-1": {"(ζ, 0, 0)": {"ζ = 0": [0, 0, 0, 108, 108, 117, 118, 121, 124, 124, 125, 126, 138, 146, 146, 150, 156, 156, 166, 169, 170, 175, 200, 208, 208, 208, 210, 218, 223, 232, 238, 244, 260, 264, 264, 287, 308, 312, 322, 322, 345, 354, 373, 373, 374, 374, 380, 380, 400, 403, 411, 415, 456, 481, 481, 484, 506, 516, 516, 524, 530, 536, 536, 550, 578, 600], "ζ = 3/4*": [87, 88, 96, 97, 114, 117, 118, 120, 126, 126, 129, 134, 138, 146, 149, 149, 153, 161, 162, 170, 170, 176, 181, 186, 187, 191, 201, 215, 216, 221, 231, 242, 257, 263, 277, 283, 306, 307, 323, 338, 345, 346, 368, 371, 378, 381, 381, 391, 398, 402, 409, 436, 477, 483, 488, 496, 503, 505, 507, 524, 541, 541, 550, 555, 578, 581], "ζ = 3/2": [85, 98, 99, 105, 107, 109, 112, 116, 123, 127, 132, 134, 137, 144, 148, 156, 158, 160, 165, 171, 171, 175, 176, 183, 190, 195, 200, 214, 216, 222, 229, 243, 262, 269, 270, 286, 293, 311, 321, 342, 345, 349, 357, 372, 374, 378, 388, 395, 400, 402, 409, 441, 479, 481, 487, 497, 498, 505, 510, 519, 540, 543, 548, 551, 580, 586]}, "(ζ, ζ, 0)": {"ζ = 0": [0, 0, 0, 108, 108, 117, 118, 121, 124, 124, 125, 126, 138, 146, 146, 150, 156, 156, 166, 169, 170, 175, 200, 208, 208, 208, 210, 218, 223, 232, 238, 244, 260, 264, 264, 287, 308, 312, 322, 322, 345, 354, 373, 373, 374, 374, 380, 380, 400, 403, 411, 415, 456, 481, 481, 484, 506, 516, 516, 524, 530, 536, 536, 550, 578, 600], "ζ = 1/3*": [64, 73, 103, 107, 108, 113, 117, 119, 124, 126, 131, 131, 139, 140, 141, 145, 158, 158, 166, 168, 177, 178, 185, 192, 194, 200, 205, 213, 220, 225, 228, 246, 261, 265, 272, 276, 298, 319, 320, 337, 342, 349, 360, 373, 375, 376, 384, 391, 402, 402, 408, 434, 474, 486, 486, 495, 505, 507, 510, 513, 530, 544, 549, 551, 580, 590], "ζ = 1/2": [85, 98, 99, 105, 107, 109, 112, 116, 123, 127, 132, 134, 137, 144, 148, 156, 158, 160, 165, 171, 171, 175, 176, 183, 190, 195, 200, 214, 216, 222, 229, 243, 262, 269, 270, 286, 293, 311, 321, 342, 345, 349, 357, 372, 374, 378, 388, 395, 400, 402, 409, 441, 479, 481, 487, 497, 498, 505, 510, 519, 540, 543, 548, 551, 580, 586]}, "(0, 0, ζ)": {"ζ = 0": [0, 0, 0, 108, 108, 117, 119, 121, 124, 124, 125, 125, 145, 146, 146, 150, 156, 156, 166, 166, 169, 175, 175, 200, 208, 208, 210, 210, 218, 223, 232, 245, 264, 264, 287, 301, 308, 308, 322, 322, 345, 345, 373, 373, 374, 374, 380, 380, 403, 411, 411, 447, 481, 481, 484, 484, 516, 516, 524, 524, 530, 536, 536, 550, 575, 578], "ζ = 3/4*": [71, 71, 109, 109, 109, 113, 113, 114, 122, 122, 127, 136, 142, 147, 148, 148, 158, 158, 172, 172, 173, 174, 174, 187, 189, 189, 194, 195, 212, 212, 258, 258, 260, 267, 272, 299, 299, 305, 329, 329, 349, 349, 370, 370, 381, 381, 387, 387, 398, 398, 407, 443, 475, 484, 484, 493, 502, 505, 505, 528, 528, 553, 562, 562, 563, 575], "ζ = 3/2": [113, 113, 113, 113, 113, 113, 125, 125, 125, 125, 137, 137, 137, 137, 138, 138, 163, 163, 171, 171, 171, 171, 171, 171, 188, 188, 194, 194, 194, 194, 266, 266, 266, 266, 266, 266, 295, 295, 343, 343, 343, 343, 370, 370, 370, 370, 396, 396, 396, 396, 409, 409, 490, 490, 496, 496, 496, 496, 525, 525, 556, 556, 556, 556, 565, 565]}}, "density_of_states": {"bin_width_cm-1": 40, "percent_of_modes": [0, 2, 9, 16, 14, 6, 7, 4, 6, 11, 4, 2, 10, 6, 4]}, "mean_frequency_cm-1": 292, "mean_frequency_by_element_cm-1": {"Sr": 144, "Y": 212, "Rh": 250, "O": 386}, "debye_temperature_of_the_mean_frequency_K": 560, "widest_gap_cm-1": 9, "branch_groups": [{"branches": 52, "range_cm-1": [0, 447], "kinetic_energy_percent": {"O": 44, "Sr": 34, "Y": 11}}, {"branches": 14, "range_cm-1": [456, 600], "kinetic_energy_percent": {"O": 92}}], "zero_point_energy_meV_per_atom": 54.3, "vibrational_free_energy_meV_per_atom": {"50 K": 54, "100 K": 52, "200 K": 42, "298 K": 22, "600 K": -75, "1000 K": -262}, "vibrational_entropy_J_per_K_mol_atoms": {"50 K": 1.3, "100 K": 5.7, "200 K": 15.0, "298 K": 22.6, "600 K": 38.4, "1000 K": 50.7}, "isochoric_heat_capacity_J_per_K_mol_atoms": {"50 K": 3.4, "100 K": 9.6, "200 K": 17.3, "298 K": 20.7, "600 K": 23.7, "1000 K": 24.5}, "isochoric_specific_heat_at_298_K_J_per_g_K": 0.413, "mean_on_site_force_constant_N_per_m": {"Sr": 118, "Y": 287, "Rh": 488, "O": 155}, "rms_displacement_along_one_axis_at_298_K_Å": {"Sr": 0.075, "Y": 0.063, "Rh": 0.056, "O": 0.081}, "rms_displacement_along_one_axis_at_0_K_Å": {"Sr": 0.038, "Y": 0.034, "Rh": 0.03, "O": 0.057}, "rms_displacement_by_axis_at_298_K_Å": {"Sr": {"c": 0.075, "perpendicular to c": 0.075}, "Y": {"c": 0.058, "perpendicular to c": 0.066}, "Rh": {"c": 0.052, "perpendicular to c": 0.057}, "O": {"c": 0.074, "perpendicular to c": 0.085}}}, "structure": {"cell": {"a": 9.775, "c": 11.335}, "sites": [["Sr", "18e", 0.3696, 0, 0.25], ["Y", "6a", 0, 0, 0.25], ["Rh", "6b", 0, 0, 0], ["O", "36f", 0.0226, 0.179, 0.3877]], "relaxed_in": "r²SCAN", "starting_structure": "a calculated one from the Materials Project"}, "ground_state": {"method": "r²SCAN", "program": "dft", "energy_above_hull_meV_per_atom": 0, "magnetic_order": "none"}, "notes_on_the_results": {"notes": ["The zone's boundary is listed only where a wave doubles the cell. The softest mode there has 50% of its kinetic energy on Sr, 20% on Y, 16% on O and 14% on Rh, and moves the atoms mostly perpendicular to c."]}, "run_times": {"this_property": ["r²SCAN single point (22 atoms, 4×4×4 k-mesh): 24 s on 4 vCPUs (AMD EPYC).", "r²SCAN single point, 56 runs: from 12 s (22 atoms, 4×4×4 k-mesh) to 60 s (44 atoms, 32 k-points) on 16 vCPUs (AMD EPYC), summing to 38 min.", "r²SCAN DFPT permittivity and Born charges with their ground state (22 atoms, 54 k-points, further k-points of its own for the field's response): 15 s on 16 vCPUs (AMD EPYC).", "phonopy, phonon spectrum and thermal properties from given force constants (22 atoms): 4 s on 4 vCPUs (AMD EPYC).", "phonopy, phonon density of states from given force constants (22 atoms): 3 s on 4 vCPUs (AMD EPYC).", "phonopy, phonon dispersion from given force constants (22 atoms): 2 s on 4 vCPUs (AMD EPYC).", "Together these used 10 vCPU-hours."]}}